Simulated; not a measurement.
{"formula": "Mg2IrGa", "space_group": "P6_3/mmc", "property": "Mössbauer parameters", "of": {"nucleus": "193Ir"}, "method": {"name": "r²SCAN", "program": "dft", "known_error": "These runs use's own PAW data, which differ from the ground state's."}, "notes": ["Spin–orbit coupling is left out, which can move the gradients at and beside Ir. In our tests it moved some heavy elements' by next to nothing, and Bi's in Bi₂Se₃ by over half."], "structure": {"cell": {"a": 4.336, "c": 8.536}, "sites": [["Mg", "4f", "1/3", "2/3", 0.5823], ["Ir", "2c", "1/3", "2/3", 0.25], ["Ga", "2b", 0, 0, 0.25]], "relaxed_in": "r²SCAN", "starting_structure": "a calculated one from the Alexandria database"}, "values": {"sites": {"Ir": {"isomer_shift_mm_per_s": 0.66, "quadrupole_splitting_mm_per_s": -0.55, "Vzz_1e21_V_per_m2": -3.56, "asymmetry": 0, "Vzz_axis": "along c"}}}, "ground_state": {"method": "r²SCAN", "program": "dft", "energy_above_hull_meV_per_atom": 0, "magnetic_order": "none"}, "notes_on_the_results": {"notes": ["The parameters are for atoms at rest. Velocities are for the γ ray of 73 keV. The splitting has the sign of eQVzz, for the ground level's tabulated quadrupole moment Q of +751 mb (Stone, IAEA, INDC(NDS)-0833, 2021).", "At Ir, a coarser mesh of k-points changes the quadrupole splitting by 0.11 mm/s.", "By Löwdin's projections in the DFT code, Ir's d orbitals hold 8.50 electrons, and dxy + dx²−y² − (dxz + dyz)/2 − dz² is −0.15, with z along the axis of Vzz. These counts move charge from anions to cations, so they compare only between sites with like neighbours, and to about 0.03 electron. A positive imbalance makes Vzz more positive, but uneven p orbitals, which aren't counted, often outweigh it.", "The isomer shift is against Ir metal, from the density at the nucleus by a straight line that is fitted to the measured shifts of 7 sites. So few sites make the known error itself unsure, and five of them are complex ions, which we calculated in salts of our own choice."]}, "run_times": {"this_property": ["r²SCAN single point with electric field gradients (8 atoms, 3,610 k-points): 92 s on 4 vCPUs (Intel Xeon).", "r²SCAN single point with electric field gradients on a coarser k-mesh as a check (8 atoms, 1,800 k-points): 24 s on 4 vCPUs (Intel Xeon).", "r²SCAN single point (8 atoms, 864 k-points): 18 s on 4 vCPUs (AMD EPYC).", "Together these used 8.9 vCPU-minutes."]}}